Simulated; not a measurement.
{"formula": "Eu2Pt2O7", "space_group": "Fd-3m", "property": "magnetic ground state among collinear orders", "method": {"name": "r²SCAN", "program": "dft", "known_error": "On compounds whose moments are Eu's in our tests, it told rightly whether a magnet has a net moment or is an antiferromagnet in 40 of 65, gave a net moment to 25 of the 51 antiferromagnets, and gave moments to all 6 that have no magnetic order. Its competing phases and elements may have used one too. Put on one zero, their energies agreed within 0.13 meV per atom in nine of ten, but about one magnetic run in fifty ended in another state."}, "notes": ["The moments are spins alone, and a site's is that within a sphere whose radius is about 0.4 of its atom's shortest bond.", "A label such as O1 counts that element's sites, in the structure's order.", "The values with spin–orbit coupling rest on a further run, with no atom moved and the spins started along c. All the others leave it out.", "The polarisation is averaged over about 0.1 eV.", "r²SCAN can make the volume of a compound of divalent Eu 5% too small. It also binds trivalent Eu too weakly, by about 0.6 eV for each Eu atom beyond its usual error, in our test against measurement.", "r²SCAN can choose the wrong magnetic order in a metal."], "caution": "Some of these results are doubtful; see the notes after them.", "structure": {"origin_choice": 2, "cell": {"a": 10.303}, "sites": [["Eu", "16c", 0, 0, 0], ["Pt", "16d", 0.5, 0.5, 0.5], ["O", "8a", 0.125, 0.125, 0.125], ["O", "48f", 0.4138, 0.125, 0.125]], "relaxed_in": "r²SCAN", "starting_structure": "a calculated one from the Materials Project"}, "values": {"magnetic_order": "ferromagnetic", "kind_of_order_is_decided_in_this_method": true, "net_moment_μB_per_formula_unit": 12.0, "magnetisation_T": 1.02, "site_moments_μB": {"Eu": 5.94, "O1": -0.12, "O2": -0.03}, "spin_polarisation_at_fermi_level_percent": 91, "whole_band_gap_of_the_insulating_spin_eV": 1.67, "with_spin_orbit": {"sizes_of_spin_moments_μB": {"Eu": 5.91}, "net_spin_moment_μB_per_formula_unit": 11.98}, "without_it_on_the_same_k_points": {"sizes_of_spin_moments_μB": {"Eu": 5.94}, "net_spin_moment_μB_per_formula_unit": 12.0}, "list_of_orders": [{"order": "parallel spins", "energy_meV_per_magnetic_atom": 0}, {"order": "spins opposed in 1/3 of the Eu–Eu pairs at 3.64 Å and 2/3 at 6.31 Å", "energy_meV_per_magnetic_atom": 6.0}, {"order": "spins opposed in half of the Eu–Eu pairs at 3.64 Å and half at 6.31 Å", "energy_meV_per_magnetic_atom": 8.3}, {"order": "spins opposed in 2/3 of the Eu–Eu pairs at 3.64 Å and 2/3 at 6.31 Å", "energy_meV_per_magnetic_atom": 10.3}]}, "ground_state": {"method": "r²SCAN", "program": "dft", "energy_above_hull_meV_per_atom": 0}, "notes_on_the_results": {"notes": ["By their coarse meshes of k-points, the list's energies can be several meV off.", "Its Eu has a moment of about 6 μB, which marks it as trivalent, or nearly so. The real trivalent ion has no moment in its ground state, since its orbital moment, which is left out here, cancels its spin. r²SCAN also puts its one empty majority-spin 4f level at or just above the Fermi level, which closes any real gap or makes it far too narrow.", "This is the lowest state found from 16 collinear starts. The list's distances and energies, per Eu, are from rougher runs with fewer k-points, on the structure relaxed from parallel spins. With the full k-points, and relaxed only where that promised a gain, the best other state lies 6.4 meV per Eu higher. The list leaves out further states, from +10.3 up.", "It is a half-metal, with its gap in the minority spin. The polarisation's average reaches an edge of that gap, so the polarisation isn't a half-metal's 100% in the other spin, and the crystal may only be near one. r²SCAN puts europium's filled 4f states too high, which often closes a gap, and then makes its magnetic order and spin polarisation unreliable. In that functional the crystal's electrons nearly fill whole bands, so the real one may well be a semiconductor."]}}